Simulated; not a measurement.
{"formula": "In2CrTeO8", "space_group": "Cmmm", "property": "band gap", "method": {"name": "HSE06, without phonons or spin–orbit coupling, but for the values that name the coupling", "program": "dft", "known_error": "In our tests on 44 magnetic insulators of 3d metals, HSE06 missed the measured gap, mostly an edge of absorption, by 0.7 eV on average, and was usually too wide."}, "notes": ["Whether the gap is direct is judged in the zone of the magnetic cell, which is twice as large as the crystal's primitive cell and folds its bands.", "That is with the moments along c, and is only an estimate, since a magnet's band edges may be other states in the two methods.", "The remaining notes are on the crystal's structure and ground state.", "r²SCAN can choose the wrong magnetic order, or give one to a crystal that really has none."], "structure": {"cell": {"a": 6.569, "b": 6.861, "c": 6.245}, "sites": [["In", "4k", 0, 0, 0.2448], ["Cr", "2b", 0.5, 0, 0], ["Te", "2c", 0.5, 0, 0.5], ["O", "4g", 0.2216, 0, 0], ["O", "4h", 0.2103, 0, 0.5], ["O", "8n", 0, 0.3207, 0.2566]], "relaxed_in": "r²SCAN", "starting_structure": "a calculated one from the Alexandria database"}, "values": {"band_gap_eV": 2.46, "gap_type": "indirect, but nearly direct", "least_direct_gap_eV": 2.47, "band_gap_with_spin_orbit_eV": 2.46}, "ground_state": {"method": "r²SCAN", "program": "dft", "energy_above_hull_meV_per_atom": 92, "band_gap_eV": 0.69, "band_gap_with_spin_orbit_eV": 0.69, "magnetic_order": "antiferromagnetic"}, "notes_on_the_results": {"notes": ["Spin–orbit coupling doesn't change the gap in r²SCAN on this structure, and so is taken not to change HSE06's."]}, "run_times": {"this_property": ["HSE06 single point with band energies (24 atoms, 30 k-points, bands at 4 k-points, spin-polarised): 61 s on 16 vCPUs (AMD EPYC)."]}}